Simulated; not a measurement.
{"what": "Modifying a surface, as before an etch: added O, on bare InP(110)", "coverage": "3 O atoms in the cell, which is 2.0 per nm², or 1/2 for each (1×1) cell of the unreconstructed face", "series": "The coverage changes, through 1, 3, 6, 12, 18, 24 and 36 in the cell.", "method": "Plane-wave PAW DFT in our DFT code, with a smooth cutoff centred on 570 eV, a Γ-centred 3×3 mesh, a dipole correction, and Gaussian smearing of 0.02 eV, extrapolated to zero. Slabs and gases were relaxed in r²SCAN+rVV10. RPBE, rev-vdW-DF2 and HSE06 are single points on the r²SCAN+rVV10 structures and lattice, and of those only rev-vdW-DF2 has dispersion. The cell keeps the untreated lattice, so a modified layer can be strained. Energies have no zero-point, thermal or spin–orbit terms, and none is a barrier. Each slab's energy had a search for lower electronic states, spin-polarised ones included (a lighter one in HSE06). Each gas is the lowest of a few shapes, in each functional's own lowest spin, which needn't be the measured ground state.", "starting_surface": "In₃₀P₃₀, over 147.0 Å². The slab was cut from the bulk crystal, with 5 atomic layers and a bare, relaxed back. The lowest 2 are held.", "search": "Basin hopping with short anneals, on the learned potentials PET-MAD-XS and PET-MAD-S (1.6), which have no spin, tried 4,977 structures, with the added atoms on the surface, in its bonds and beneath it. The lowest structures on like materials, at a neighbouring coverage (after a further search) and with other added elements were also tried here, first on a learned potential. The surface's own atoms could move, but none was added or lost. A structure didn't count if a molecule had come off, if two like added atoms had bonded, if one lay among the held atoms, or if it stood over 6 Å above the starting top. DFT calculated 8 of them and relaxed 2, with PET-MAD-S choosing the optimiser's steps. The lowest in this cell needn't be the real surface's form, nor one that it can reach.", "known_errors": "This kind's check against measurements passed for structures, and missed for energies and levels. In r²SCAN+rVV10, 25 bond lengths of adatoms on metals, Si and Ge were off by a mean 1.3% (0.03 Å), and the commonest site was right in all 30 layers, though for I on Ni(100) the lowest structure was a rebuilt one, and not the measured overlayer. It overbound H, O, Cl and I on metals by a mean 12% of the bond to the free atom (0.41 eV in 14 cases, against a mark of 8%), and by 28% in the four with a halogen. On those 14, rev-vdW-DF2 erred by 12% and RPBE by 5%. They take the lowest calculated coverage, which can be below the measured one. In r²SCAN+rVV10, eight changes of a work function, ionisation energy or electron affinity were off by a mean 38% (0.51 eV, against a mark of 25%), and 11 of 12 measured signs were right. The largest error was 87% (2.6 eV), for O on diamond, where the search found a rebuilt layer that the real surface needn't have. No binding energy was checked on a semiconductor. Against nine measured enthalpies of reactions among main-group gases, the bare electronic energies were off by a mean 2% (0.16 eV) in r²SCAN+rVV10, 8% in RPBE, 5% in rev-vdW-DF2 and 2% in HSE06. Against four of tungsten's fluorides, which also lack spin–orbit coupling, r²SCAN+rVV10 overbound by a mean 7% (0.9 eV). Removal energies haven't been checked against measurements, and aren't etch rates. They can jump by several eV between coverages, with how well the hole heals. Of about 1,600 whose remaining atoms another calculation also reached, a fifth were over 10% lower with the rest in its lowest known form. RPBE's removal energies can be far below the others'. In one test each on Si, TiN and HfO₂, relaxing the slabs in RPBE at its own volume raised them by 1, 5 and 19% (up to 0.65 eV), which closed under a fifth of that difference. A second search, twice as hard and from another seed, ended over 0.05 eV a cell above or below the first in 3 of 78 plain overlayers, and in 33 of 76 rebuilt layers. Those 33 differed by a median 3% of the mean reaction energy (0.04 eV), and four by over 10%. On the same structures and one k-point, VASP differed from our DFT code by a mean 0.7% in both 173 reaction energies (0.01 eV) and 100 removal energies (0.03 eV). Lower structures can still have been missed. A rebuilt layer's shift of levels depends on the structure that its search ended in, which all the methods share. In 76 such layers a second search moved it by a mean 22% (0.24 eV) in r²SCAN+rVV10, and by up to 2 eV, with a change of sign. It moved 78 plain overlayers' shifts by a mean 4%, and seven of those by 0.05 to 0.5 eV.", "lowest_structure_in_r²SCAN+rVV10": "Back bonds broken in the cell: 3. Added atoms that lie beneath a neighbour: 0. Atoms other than H, N, O, S and halogens that lie over 1.2 Å from the starting places that they best match: 1 P (up to 3.5 Å; 1 lifted by over 1.5 Å, and at most 1.7).", "reaction_energies_eV (negative is downhill)": [{"reaction": "1/2 O₂(g) → O(surface)", "mean_from_the_starting_surface": {"r²SCAN+rVV10": -2.87, "RPBE": -2.47, "rev-vdW-DF2": -2.79, "HSE06": -2.65}, "methods_on_its_sign": "they agree", "mean_from_1_to_3_in_the_cell": {"r²SCAN+rVV10": -3.45, "RPBE": -2.92, "rev-vdW-DF2": -3.29, "HSE06": -3.21}}, {"reaction": "O(g) → O(surface)", "mean_from_the_starting_surface": {"r²SCAN+rVV10": -5.7, "RPBE": -5.36, "rev-vdW-DF2": -5.87, "HSE06": -5.37}, "methods_on_its_sign": "they agree"}, {"reaction": "H₂O(g) → O(surface) + H₂(g)", "mean_from_the_starting_surface": {"r²SCAN+rVV10": -0.38, "RPBE": -0.11, "rev-vdW-DF2": -0.37, "HSE06": -0.04}, "methods_on_its_sign": "they agree"}], "taking_off_an_atom": {"about": "The energy to take one atom of the surface into the gas, alone or with ligands from within 5 Å. PET-MAD-S ranked up to 12 unlike atoms that have enough within that reach, mostly with only their own and the nearest others, and DFT relaxed what the easiest of those left behind. That had no further search, so each value is an upper bound on its reaction's energy in this cell. A lone atom was taken from a modified site. Bonds and moves are net changes, since a like atom can drop into the hole. Only these products were tried.", "from_this_surface": [{"leaves_as": "In(g)", "its_unpaired_electrons_in_r²SCAN+rVV10": 1, "energy_eV": {"r²SCAN+rVV10": 5.36, "RPBE": 4.33, "rev-vdW-DF2": 4.69, "HSE06": 5.11}, "methods_on_the_sign": "they agree", "bonds_cut": {"In–P": 2, "In–O": 2}, "net_bonds_gained_by_the_rest": {"P–P": 2, "In–O": 2, "In–P": -1}, "atoms_tried": 2, "largest_move_of_the_rest_Å": 2.1}, {"leaves_as": "InO(g)", "its_unpaired_electrons_in_r²SCAN+rVV10": 1, "energy_eV": {"r²SCAN+rVV10": 7.66, "RPBE": 5.86, "rev-vdW-DF2": 6.69, "HSE06": 7.28}, "methods_on_the_sign": "they agree", "bonds_cut": {"In–P": 3, "In–O": 2}, "its_ligands": "It had 1 of its 1 ligand already.", "atoms_tried": 3, "largest_move_of_the_rest_Å": 0.83, "doubts": ["Some of these results are doubtful; see the notes after them."], "notes_on_the_results": {"doubts": ["It has little or no gap in r²SCAN+rVV10, and the mesh was chosen for a slab with one.", "In HSE06 the program warned of: gap may close."]}}, {"leaves_as": "PO(g)", "its_unpaired_electrons_in_r²SCAN+rVV10": 1, "energy_eV": {"r²SCAN+rVV10": 5.27, "RPBE": 4.14, "rev-vdW-DF2": 4.58, "HSE06": 5.05}, "methods_on_the_sign": "they agree", "bonds_cut": {"In–P": 3, "In–O": 1, "P–O": 1}, "net_bonds_gained_by_the_rest": {"In–In": 1, "P–P": 1}, "its_ligands": "It had none of its 1 ligand, and took 1 from other atoms.", "atoms_tried": 4, "largest_move_of_the_rest_Å": 0.95}], "from_the_starting_surface": [{"leaves_as": "In(g)", "its_unpaired_electrons_in_r²SCAN+rVV10": 1, "energy_eV": {"r²SCAN+rVV10": 5.54, "RPBE": 4.17, "rev-vdW-DF2": 4.62, "HSE06": 5.3}, "methods_on_the_sign": "they agree", "bonds_cut": {"In–P": 3}, "net_bonds_gained_by_the_rest": {"P–P": 2, "In–P": -2}, "atoms_tried": 2, "largest_move_of_the_rest_Å": 1.55, "with_the_rest_in_its_lowest_known_form": {"about": "Another calculation reached a lower structure of the remaining atoms, by taking InO off the surface with added O (1 in the cell). Getting there from this one may take several hops, which weren't calculated.", "energy_eV": {"r²SCAN+rVV10": 5.02, "RPBE": 3.9, "rev-vdW-DF2": 4.41, "HSE06": 4.75}}}]}, "the_modified_layer": {"about": "All in r²SCAN+rVV10, as means over each group. For the surface's own atoms, two numbers are the values before and after the modification. Bonds are judged by distance. A back bond joins two of the starting surface's atoms, other than H and terminal groups, and counts as broken once it's 25% longer or another atom has gone into it. ICOHP (more negative for a stronger covalent bond, and not a bond energy) and the bond order ICOBI come from our DFT code's own, still provisional projection, and compare only between bonds of the same elements. Bader's charges are left out where their basins are in doubt. Löwdin's depend on the projection, and show only trends.", "added_atoms": [{"atoms": "2 O, bonded to 1 In and 1 P", "height_over_those_Å": 0.54, "Bader_charge_e": -1.47, "Löwdin_charge_e": -0.7, "O–In": {"length_Å": 2.135, "ICOHP_eV": -4.02, "ICOBI": 0.47}, "O–P": {"length_Å": 1.527, "ICOHP_eV": -11.27, "ICOBI": 1.19}}, {"atoms": "1 O, bonded to 3 In", "height_over_those_Å": 0.27, "Bader_charge_e": -1.27, "Löwdin_charge_e": -0.77, "O–In": {"length_Å": 2.155, "ICOHP_eV": -4.02, "ICOBI": 0.55}}], "lowest_and_highest_added_atom_over_the_starting_top_Å": [-0.87, 1.11], "mean_distance_to_the_nearest_like_added_atom_Å": {"O": 2.75}, "the_surface's_atoms": [{"atoms": "1 In, bonded to 1 O of the added atoms", "rise_Å": -0.09, "Bader_charge_e": [0.93, 1.18], "change_of_Löwdin_charge_e": 0.25, "back_bonds_an_atom": {"before": 4.0, "kept": 3.0, "broken": 1.0}, "kept_back_bonds": {"to": "P", "length_Å": [2.563, 2.55], "ICOHP_eV": [-4.35, -4.51], "ICOBI": [0.75, 0.772]}}, {"atoms": "2 In, bonded to 2 O of the added atoms", "rise_Å": 0.11, "Bader_charge_e": [0.87, 1.34], "change_of_Löwdin_charge_e": 0.31, "back_bonds_an_atom": {"before": 3.0, "kept": 2.0, "broken": 1.0}, "kept_back_bonds": {"to": "P", "length_Å": [2.514, 2.559], "ICOHP_eV": [-4.81, -4.54], "ICOBI": [0.883, 0.815]}}, {"atoms": "1 lifted P, bonded to 2 O of the added atoms", "rise_Å": 1.68, "Bader_charge_e": [-0.82, 2.16], "change_of_Löwdin_charge_e": 1.58, "back_bonds_an_atom": {"before": 3.0, "kept": 0.0, "broken": 3.0}}], "broken_back_bonds_in_the_cell": 3}, "levels_eV": {"about": "The edges are the highest filled and lowest empty levels on the mesh, from the vacuum over the top face. The whole slab's are often states of its untreated back, so the upper half's take only levels with a third or more of their weight above about the starting slab's middle, and can jump by 1 eV or more as a level crosses that share. They are a thin slab's, which may be surface states, and aren't the bulk's ionisation energy or electron affinity.", "edges": {"r²SCAN+rVV10": {"before": {"whole_slab": [-5.41, -4.01], "upper_half": [-5.41, -4.01]}, "after": {"whole_slab": [-5.45, -4.09], "upper_half": [-5.45, -4.09]}}, "HSE06": {"before": {"whole_slab": [-5.6, -3.83], "upper_half": [-5.6, -3.83]}, "after": {"whole_slab": [-5.63, -3.89], "upper_half": [-5.63, -3.89]}}}, "rise_of_the_vacuum_level_over_the_held_atoms'_potential": {"r²SCAN+rVV10": 0.01, "RPBE": 0.01, "rev-vdW-DF2": 0.01, "HSE06": 0.0}}, "other_structures": {"others_that_r²SCAN+rVV10_relaxed_to_within_0.01_to_0.2_eV_a_cell": 1, "some_with_other_sites_or_bonds (which needn't be the next lowest)": [{"r²SCAN+rVV10_energy_above_this_one_eV_a_cell": 0.04, "added_atoms": "1 O bonded to 1 In and 1 P; 1 O bonded to 1 P; 1 O bonded to 2 In and 1 P, with at least one of those over 0.6 Å above it. Broken bonds of the surface's own: 2."}]}, "structure": {"about": "Relaxed in r²SCAN+rVV10, in Cartesian Å, and without its 36 deepest atoms.", "cell": [[12.486, 0.0, 0.0], [0.0, 11.772, 0.0], [0.0, 0.0, 28.0]], "added": ["O 4.98 10.94 11.89", "O 7.51 10.94 11.89", "O 6.24 1.33 9.91"], "others": ["P 6.24 10.31 12.46", "P 2.19 1.67 10.78", "P 10.30 1.67 10.78", "P 10.42 7.57 10.78", "P 2.07 7.57 10.78", "P 6.24 7.59 10.74", "In 4.33 0.36 10.23", "In 8.16 0.36 10.23", "In 0.00 0.46 10.20", "In 4.15 6.34 10.13", "In 8.34 6.34 10.13", "In 0.00 6.31 10.10", "In 2.09 2.92 8.56", "In 10.40 2.92 8.56", "In 2.09 8.86 8.56", "In 10.39 8.86 8.56", "P 4.18 4.39 8.53", "P 8.30 4.39 8.53", "P 0.00 10.34 8.51", "In 6.24 8.84 8.48", "P 0.00 4.40 8.47", "In 6.24 2.88 8.46", "P 4.19 10.33 8.44", "P 8.30 10.33 8.44"]}, "run_times": ["r²SCAN+rVV10 relaxation of the starting surface in our DFT code, with other functionals' single points (60 atoms): 1,436 s on 16 vCPUs (AMD EPYC 9755).", "r²SCAN+rVV10 relaxations of a gas in our DFT code, with other functionals' single points, 7 runs (1 to 3 atoms): 29 to 1,389 s each on 8 vCPUs (AMD EPYC, Intel Xeon).", "relaxations with the treatment undone, on the learned potential PET-MAD-S (1.6): 32 s on 16 vCPUs (AMD EPYC).", "r²SCAN+rVV10 relaxations of the surfaces that products leave behind, in our DFT code, with other functionals' single points, 2 runs (59 to 62 atoms): 3,367 to 23,885 s each on 16 vCPUs (AMD EPYC, Intel Xeon).", "HSE06 single points in our DFT code, from r²SCAN+rVV10's states (59 atoms): 3,872 s on 32 vCPUs (AMD EPYC 9755).", "basin hopping on the learned potentials PET-MAD-XS and PET-MAD-S (1.6), 3 runs (63 atoms): 525 to 771 s each on 16 vCPUs (AMD EPYC, Intel Xeon).", "r²SCAN+rVV10 relaxations of a coverage's candidates in our DFT code, with other functionals' single points (63 atoms): 1,699 s on 16 vCPUs (Intel Xeon).", "relaxations with a learned potential, and not DFT, 3 runs (63 atoms): 1 s each on one shared H100.", "HSE06 single points in our DFT code, from r²SCAN+rVV10's states (61 atoms): 143 s on one H100."]}